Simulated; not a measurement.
{"formula": "TlGaTe2", "space_group": "I4/mcm", "property": "effective masses", "method": {"name": "r²SCAN+rVV10 without spin–orbit coupling or phonons, as the bare bands' conductivity masses, averaged over each edge's carriers at 300 K", "program": "The DFT code and BoltzTraP2 26.3.1", "known_error": "Without spin–orbit coupling, masses in compounds of Tl, Pb, Bi, Po or At can be far off, and in our tests on two lead chalcogenides were about four times the measured ones or more."}, "notes": ["A carrier's mass is the harmonic mean over directions.", "The distance to the next band is the least at one k-point, among the states within 0.1 eV of the edge.", "Spin–orbit coupling on its heavy atoms can change the masses markedly.", "Coordinates of k are in the reciprocal axes of the conventional cell.", "The remaining notes are on the crystal's structure and ground state.", "Without spin–orbit coupling, a narrow gap in r²SCAN+rVV10 of a compound of Sb, Te, Hg or Tl can be too wide as well as too narrow.", "With spin–orbit coupling a gap in r²SCAN+rVV10 is usually too narrow, so it needn't be nearer the real one than the gap without."], "caution": "Some of these results are doubtful; see the notes after them.", "structure": {"cell": {"a": 8.465, "c": 6.837}, "sites": [["Tl", "4a", 0, 0, 0.25], ["Ga", "4b", 0, 0.5, 0.25], ["Te", "8h", 0.1691, 0.6691, 0]], "relaxed_in": "r²SCAN+rVV10", "starting_structure": "a measured one from the Crystallography Open Database"}, "values": {"electron_mass_mₑ": 0.19, "electron_masses_by_direction_mₑ": {"in the ab plane": 0.21, "along c": 0.16}, "electron_density_of_states_mass_mₑ": 0.46, "effective_density_of_conduction_states_at_300_K_per_cm3": 7.9e+18, "conduction_bottom_at": "near k = (0.5, 0.5, 0.25)", "distance_to_the_next_conduction_band_eV": 0.91, "hole_mass_mₑ": 0.47, "hole_masses_by_direction_mₑ": {"in the ab plane": 0.33, "along c": 3.6}, "hole_density_of_states_mass_mₑ": 0.78, "effective_density_of_valence_states_at_300_K_per_cm3": 1.7e+19, "valence_top_at": "zone-boundary point k = (1, 0, 0)", "distance_to_the_next_valence_band_eV": 0.46}, "measured": ["Measured: hole mass 0.73 m_e (Hall effect analysis)."], "ground_state": {"method": "r²SCAN+rVV10", "program": "dft", "energy_above_hull_meV_per_atom": 0, "magnetic_order": "none"}, "notes_on_the_results": {"notes": ["HSE06 puts the conduction bottom at zone-boundary point k = (1, 0, 0), so the electrons' masses may differ from these."]}, "run_times": {"this_property": ["r²SCAN+rVV10 single point with band energies (8 atoms, 96 k-points, bands at 30 k-points): 11 s on 4 vCPUs (AMD EPYC).", "r²SCAN+rVV10 single point with band energies, 5 runs (8 atoms, 96 k-points): from 7 s (bands at 111 k-points) to 13 s (bands at 320 k-points) on 16 vCPUs (AMD EPYC), summing to 49 s.", "BoltzTraP2, band interpolation and Boltzmann transport (8 atoms, 3 bands, 574 irreducible k-points): 11 s on 4 vCPUs (AMD EPYC).", "Together these used 15 vCPU-minutes."]}}